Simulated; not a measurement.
{"formula": "MgAs4", "space_group": "P4_12_12", "property": "point defect", "of": {"defect": "O on As's site", "site": ["As", "8b", 0.0205, 0.9007, 0.1251]}, "method": {"name": "HSE06 supercell at one k-point, with the atoms held where r²SCAN left them after a search in PBEsol, and corrected for its size", "program": "VASP 6.6.1, with our DFT code for the band gap and the permittivities, and pydefect 0.10.1 for the correction"}, "notes": ["Only the nearest neighbours are listed, so longer bonds may be left out.", "The remaining notes are on the crystal's structure and ground state.", "The gap in r²SCAN is typically 20 to 30% too narrow, by our tests."], "values": {"host_band_gap_eV": 1.47, "stable_charges": [1, 0, -1], "transition_levels": [{"charges": "+1/0", "above_valence_band_eV": 0.38, "below_conduction_band_eV": 1.09}, {"charges": "0/-1", "above_valence_band_eV": 0.75, "below_conduction_band_eV": 0.72}]}, "structure": {"cell": {"a": 5.435, "c": 15.895}, "sites": [["Mg", "4a", 0.1974, 0.1974, 0], ["As", "8b", 0.0205, 0.9007, 0.1251], ["As", "8b", 0.0692, 0.676, 0.7975]], "relaxed_in": "r²SCAN", "starting_structure": "a measured one from the Crystallography Open Database"}, "ground_state": {"method": "r²SCAN", "program": "our DFT code", "energy_above_hull_meV_per_atom": 0, "magnetic_order": "none"}, "notes_on_the_results": {"notes": ["Charges from +1 to −1 were calculated, in a supercell of 80 atoms whose images lie 10.9 Å apart. There, at one mean-value k-point, away from Γ, VASP relaxed 13 defect structures with PBEsol, and then, with r²SCAN, the best at each charge that the defect held. A relaxation stops, often at its first step in the second functional, once it is predicted to gain under 4 meV more in the first or 8 meV in the second, and that gain is counted. One that runs out of steps may have up to 50 meV left. The size correction (after Kumagai and Oba) uses a static permittivity of 12.5 to 15.4 by axis. Of two sites it is on the one that is lowest at a charge of +1, by 1.17 eV in PBEsol. Its other charges were started only there, and on another site its levels may differ.", "VASP then ran HSE06 on three of the defect's structures and on the perfect cell, with the atoms held. Those are the states that were stable in r²SCAN or might become so, and the hybrid hasn't tested any other charge. The valence-band top is the perfect cell's highest level, moved by r²SCAN's step from its k-point to the true top, and the gap of 1.5 eV is HSE06's by our DFT code.", "As the Fermi level rises through the gap, the defect's charge goes from +1 to 0, then −1. (+1/0) lies 0.38 eV above the valence-band top and 1.09 eV below the conduction-band bottom. (0/−1) lies 0.75 eV above the valence-band top and 0.72 eV below the conduction-band bottom.", "Counting from the valence-band top, the study from r²SCAN's energies, in the same gap, has (+1/0) at 0.25 eV; (0/−1) at 0.71 eV.", "At a charge of +1, it has 1 As at 1.84 Å and 2 Mg at 2.08 Å, where As had 2 As at 2.43 Å and 2 Mg at 2.74 Å (of which 1 As is now 3.58 Å away), and lies 0.5 Å off the site, and one As atom has moved 0.8 Å away from the defect's site. At a charge of 0, with one unpaired electron and 59% of the atoms' spin on one As, it has 1 As at 1.84 Å and 2 Mg at 2.07 to 2.11 Å, where As had 2 As at 2.43 Å and 2 Mg at 2.74 Å (of which 1 As is now 3.18 Å away), and lies 0.6 Å off the site. At a charge of −1, it has 1 As at 1.85 Å and 2 Mg at 2.05 to 2.09 Å, where As had 2 As at 2.43 Å and 2 Mg at 2.74 Å (of which 1 As is now 3.08 Å away), and lies 0.8 Å off the site."], "on_the_method": {"known_error": "Twenty donors' levels were 0.13 eV from measured ones on average, but the eight deeper than 0.1 eV were 0.3 off and the worst 1.2."}}, "run_times": {"this_property": ["Our DFT code, r²SCAN single point (20 atoms, 18 k-points): 17 s on 4 vCPUs (Intel Xeon).", "Our DFT code, HSE06 single point with band energies (20 atoms, 36 k-points, bands at 3 k-points): 4.5 min on 16 vCPUs (Intel Xeon).", "Our DFT code, r²SCAN single point with band energies (20 atoms, 36 k-points, bands at 4 k-points): 36 s on 4 vCPUs (Intel Xeon).", "Our DFT code, r²SCAN DFPT Γ-point phonons, permittivity and Born charges with their ground state (20 atoms, 50 k-points, further k-points of its own for the field's response): 3.2 min on 16 vCPUs (AMD EPYC).", "pydefect, finite-size charge corrections, 13 runs: 2 to 3 s each on 4 vCPUs (AMD EPYC), summing to 27 s.", "Its runs, timed or not, include those on the perfect crystal, and the semilocal search for the defect's structures."]}}